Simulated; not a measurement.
{"formula": "Zn2PdO4", "space_group": "Imma", "property": "spin–orbit splittings at the band edges", "method": {"name": "r²SCAN with spin–orbit coupling", "program": "dft", "known_error": "In our tests on 11 semiconductors with no atom heavier than tellurium, r²SCAN's split-off energies were typically 5% under the measured ones (in Carrier and Wei, arXiv:cond-mat/0403409), while its gaps are usually too narrow, and its spin splittings have had only one test against measurement (Sakano et al., arXiv:1205.3005)."}, "notes": ["The bands, and so the gap, were made self-consistent with spin–orbit coupling, with no atom moved.", "The crystal has an inversion, which with time reversal keeps every level twofold, so no band's spins are split.", "Coordinates of k are in the reciprocal axes of the conventional cell.", "The remaining notes are on the crystal's structure and ground state.", "The gap of an oxide of Zn, Cd, In or tetravalent Sn in r²SCAN is often half the real one."], "caution": "The crystal's structure or ground state is in some doubt; see the notes after the results.", "values": {"r²SCAN_gap_without_the_coupling_eV": 0.24, "r²SCAN_gap_with_the_coupling_eV": 0.25, "valence_top_at": "Γ", "conduction_bottom_at": "zone-boundary point k = (0, 0, 1)", "valence_spin_splitting_meV": 0, "valence_spin_splitting_coefficient_α_eV_Å": 0, "conduction_spin_splitting_meV": 0, "conduction_spin_splitting_coefficient_α_eV_Å": 0}, "structure": {"cell": {"a": 5.881, "b": 6.044, "c": 8.653}, "sites": [["Zn", "4c", 0.25, 0.25, 0.25], ["Zn", "4e", 0, 0.25, 0.6475], ["Pd", "4a", 0, 0, 0], ["O", "8h", 0, 0.0176, 0.2315], ["O", "8i", 0.2284, 0.25, -0.0008]], "relaxed_in": "r²SCAN", "starting_structure": "a guess, made by putting other elements into another crystal's structure, and relaxing or resizing it with learned potentials"}, "ground_state": {"method": "r²SCAN", "program": "dft", "energy_above_hull_meV_per_atom": 19, "magnetic_order": "none"}, "notes_on_the_results": {"notes": ["Without the coupling, neither edge is a threefold level that lies clear of the other bands, so no split-off energy is given.", "The remaining notes are on the crystal's structure and ground state.", "The crystal lies 19 meV per atom above another structure of this formula, one from Alexandria in space group P4_122."]}, "run_times": {"this_property": ["r²SCAN+SOC single point with band energies (14 atoms, 5×5×5 k-mesh, with a search for the band edges over many further k-points): 14 s on 16 vCPUs (AMD EPYC)."]}}